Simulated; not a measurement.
{"formula": "In3Sn3Bi", "space_group": "P-1", "property": "plasma frequency and Fermi velocity", "method": {"name": "r²SCAN", "program": "The DFT code and BoltzTraP2 26.3.1", "known_error": "In our tests on 28 metals, its plasma frequencies missed the measured ones by 13% in the median and were mostly too high, most of all in the magnets Fe and FeSn, at 1.7 and 2.6 times the measured."}, "notes": ["BoltzTraP2 interpolated the bands from 13184 irreducible k-points. The sums over the Fermi surface are at 300 K, without spin–orbit coupling. The plasma frequency is Drude's, unscreened. All electrons are taken to have one mean free path λ, which isn't calculated. Correlations that make electrons heavier are left out.", "The remaining notes are on the crystal's structure and ground state.", "The crystal's structure is within 0.1 Å of space group C2/m.", "r²SCAN puts grey tin, the reference for Sn, about 0.1 eV per atom too far below white tin, the metal (against the real difference in Mehl et al., arXiv:2010.07168). So a metal's formation energy can be about 0.1 eV too high for each Sn atom, as our fit to measured intermetallics also finds, with a wide scatter. That changes its energy above the hull only where elemental Sn is a competing phase."], "caution": "The crystal's structure or ground state is in some doubt; see the notes after the results.", "values": {"plasma_frequency_eV": 6.09, "rms_fermi_velocity_1e5_m_per_s": 9.22, "resistivity_times_mean_free_path_1e-16_ohm_m2": 13.1, "lowest_plasma_frequency_eV": 5.26, "highest_plasma_frequency_eV": 6.8, "resistivity_times_mean_free_path_along_best_axis_1e-16_ohm_m2": 10.3, "resistivity_times_mean_free_path_along_worst_axis_1e-16_ohm_m2": 17.4}, "structure": {"cell": {"a": 6.122, "b": 9.03, "c": 8.725, "alpha": 118.08, "beta": 89.94, "gamma": 109.75}, "sites": [["In", "2i", -0.0367, 0.4275, 0.2871], ["In", "2i", 0.2451, -0.0098, 0.9903], ["In", "2i", 0.1047, 0.7091, 0.1437], ["Sn", "2i", 0.1745, 0.8477, 0.5648], ["Sn", "2i", 0.3877, 0.2764, 0.8594], ["Sn", "2i", 0.5364, 0.5714, 0.7315], ["Bi", "2i", 0.3232, 0.1489, 0.4232]], "relaxed_in": "r²SCAN", "starting_structure": "a calculated one from the Alexandria database"}, "ground_state": {"method": "r²SCAN", "program": "dft", "energy_above_hull_meV_per_atom": 100, "magnetic_order": "none"}, "notes_on_the_results": {"notes": ["The plasma frequency is 6.80 eV along a, 6.10 at 5° from the normal to the ac plane and 5.26 at 5° from c, with a root mean square of 6.09. On their own k-mesh, these sums have 0.47 states per eV and atom at the Fermi level.", "The resistivity times λ is 10.3 × 10⁻¹⁶ Ω m² along a, 13.2 at 7° from the normal to the ac plane and 17.4 at 7° from c, with a harmonic mean of 13.1.", "The remaining notes are on the crystal's structure and ground state.", "The crystal's relaxation moved far from the starting structure."]}, "run_times": {"this_property": ["r²SCAN single point with band energies, 22 runs (14 atoms, 150 k-points): from 23 s (bands at 290 k-points) to 3.3 min (bands at 1,648 k-points) on 16 vCPUs, summing to 36 min.", "BoltzTraP2, band interpolation and Boltzmann transport, 4 runs (14 atoms, 11 bands): from 10 s (101 irreducible k-points) to 43 s (2,162 irreducible k-points) on 4 vCPUs (AMD EPYC), summing to 86 s.", "BoltzTraP2, band interpolation and Boltzmann transport, 2 runs (14 atoms, 11 bands): 87 s (6,302 irreducible k-points) and 9.3 min (13,184 irreducible k-points) on 32 vCPUs.", "Together these used 15 vCPU-hours."]}}